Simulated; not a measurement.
{"title": "Diffusion of Ir through C49 TiSi₂, by Si vacancies", "series": ["Guests in C49 TiSi₂, on the Si site", "Ir in silicides, on a non-metal's site"], "method": "Plane-wave PAW DFT in our DFT code, in a neutral periodic cell of the ideal crystal, of fixed size, at 0 K, with no zero-point energy or spin–orbit coupling. The learned potential PET-OMat-S 1.0 proposed starting structures, and gives none of the values. r²SCAN relaxed them with quicker settings: a 2×2×2 k-mesh, a smearing of 0.2 eV, coarser grids, larger cores for a host's late metals, and plane waves that fade out around 390 eV. r²SCAN's energies are single points at those structures, on a 5×5×5 mesh (interpolated from a coarser one) with that cutoff at 570 eV and a search for lower electronic and magnetic states, and are extrapolated from a smearing of 0.1 eV to none. PBEsol, RPBE and optB86b-vdW gave single points on the coarse mesh, with spin only where r²SCAN has moments and with those structures stretched to each one's own lattice, and take r²SCAN's correction for the mesh.", "search": "The potential found 33 forms and tried 74 paths between them. r²SCAN then made 18 relaxations, screened the saddles that could matter by single points, and made 5 climbing-image elastic bands, from bent starts. No saddle's vibrations were calculated. The search allows one vacancy, within 4.8 Å of the guest, and at most one host atom on a wrong site, so it leaves out clusters of vacancies. This is diffusion through the perfect lattice, while in a real film grain boundaries are often much faster.", "definitions": "The migration barrier is the highest saddle of the lowest path found on which the guest can travel without end, over the defect's lowest form. The pair has to travel as a whole, so the vacancy must also get round the guest, or leave it and come back. A binding energy is positive where the two attract. The activation energies are the highest saddle over the lone guest on its site, with and without the cost of making the vacancy, and hold at low temperature while few guests are paired. But where a vacancy costs less than the binding energy, most guests on these sites are paired in equilibrium, so the one with equilibrium vacancies counts from the pair, and equals the migration barrier. Clusters aren't allowed for. A guest that prefers another sort of site has to pay that difference too. A removed host atom goes to a reservoir at either of two limits. Each is where the host meets that pure element (hexagonal close-packed Ti; diamond-cubic Si) or, if that comes first, where the other element's vacancies cost nothing. Each method has its own limits, which are named as in r²SCAN. These are outer bounds, which ignore antisites, the host's other compounds and any that the guest would form. A relaxation volume is by how much the defect would swell the crystal at a fixed shape (which the bulk modulus also assumes), and directions are on the conventional cell's three axes.", "known_errors": "Against measurements, the main method's activation energies with equilibrium vacancies, taken at a pure element's chemical potential or midway between the two and not at these records' narrower limits, were 51% off on average (2.25 eV, and at worst 101% too high, for Mo in MoSi₂) for 10 cases in TiC, ZrC, NbC, NiAl, MoSi₂, TiSi₂, CoSi₂ and TiN, and 9 were too high. That misses our mark for the values. The other functionals erred alike. The cell's size and the search's limits explain a part. The rest, which wasn't tested, is probably that real samples are off stoichiometry, and diffuse by clusters of defects or along boundaries. So diffusion in a real film may be many decades faster. The barrier wasn't checked apart from the other terms. In tests, a final mesh 1.6 times as dense moved 9 barriers by 0.01 eV on average (0.4% of their size, and 0.03 eV at most), and 21 vacancies' formation energies by 0.03 eV on average (1.4% of their size, and 0.13 eV at most). Cells of twice the size moved 14 barriers by 0.09 eV on average (3.0% of their size, and 0.39 eV at most), and 12 vacancies' formation energies by 0.07 eV on average (2.3% of their size, and 0.29 eV at most). VASP in our DFT code's place moved 7 barriers by 0.01 eV on average (0.3% of their size, and 0.02 eV at most), and 4 vacancies' formation energies by 0.01 eV on average (0.3% of their size, and 0.02 eV at most). The search can miss a lower path or form. Of 53 routes that a test searched again, twice as hard and with other potentials, 4 ended with a saddle or a resting form over 0.1 eV lower, and 2 with one that much higher, by up to 23% of the barrier. Binding energies are less sure in proportion. The denser mesh moved 7 of them by 0.03 eV on average (9% of their size, and 0.06 eV at most), and the larger cells moved 10 by 0.04 eV (10%, and 0.14 eV at most).", "host": {"name": "C49 TiSi₂", "structure": "ZrSi₂ type (C49)", "space_group": "Cmcm (63)", "r²SCAN lattice constants, Å": [3.527, 13.514, 3.565], "r²SCAN bulk modulus, GPa": 139, "supercell": "120 sites, at least 13.2 Å from their images", "formation energy, eV per atom": {"r²SCAN": -0.55, "PBEsol": -0.67, "RPBE": -0.52, "optB86b-vdW": -0.57}, "r²SCAN mean Bader charges, e": {"Ti": 1.25, "Si": -0.62}, "r²SCAN chemical potentials, in eV from the pure elements'": {"Ti-rich (where Si vacancies cost nothing)": {"Ti": -0.25, "Si": -0.7}, "Si-rich": {"Ti": -1.66, "Si": 0.0}}}, "values": {"migration barrier, eV": {"r²SCAN": 1.29, "PBEsol": 1.25, "RPBE": 1.24, "optB86b-vdW": 1.16}, "vacancy's formation energy, eV": {"against pure Si": {"r²SCAN": 0.7, "PBEsol": 1.14, "RPBE": 0.69, "optB86b-vdW": 0.88}, "Ti-rich (where Si vacancies cost nothing)": {"r²SCAN": 0.0, "PBEsol": 0.14, "RPBE": 0.0, "optB86b-vdW": 0.03}, "Si-rich": {"r²SCAN": 0.7, "PBEsol": 1.14, "RPBE": 0.69, "optB86b-vdW": 0.88}}, "activation energy with equilibrium vacancies, eV": {"Ti-rich (where Si vacancies cost nothing)": {"r²SCAN": 1.45, "PBEsol": 1.52, "RPBE": 1.38, "optB86b-vdW": 1.32}, "Si-rich": {"r²SCAN": 2.15, "PBEsol": 2.53, "RPBE": 2.07, "optB86b-vdW": 2.16}}, "binding energy of the lowest pair, eV": {"r²SCAN": -0.15, "PBEsol": -0.13, "RPBE": -0.14, "optB86b-vdW": -0.13}, "activation energy at a fixed concentration of vacancies, eV": {"r²SCAN": 1.45, "PBEsol": 1.38, "RPBE": 1.38, "optB86b-vdW": 1.28}, "the path's highest hop that moves the guest": {"in which": "the guest moves 2.38 Å", "its top over the lowest pair, eV": {"r²SCAN": 1.29, "PBEsol": 1.25, "RPBE": 1.24, "optB86b-vdW": 1.16}}, "directions": "That barrier is for travel within the (0 1 0) plane or any equivalent. A vacancy that goes further than 4.8 Å from the guest wasn't tried, and might open more directions at that barrier.", "migration barrier in all three dimensions (an upper bound), eV": {"r²SCAN": 2.61, "PBEsol": 2.53, "RPBE": 2.41, "optB86b-vdW": 2.44}, "agreement": "r²SCAN, PBEsol, RPBE and optB86b-vdW put the migration barrier from 1.16 to 1.29 eV, a spread of 10% of r²SCAN's value."}, "rates": {"about": "Each is log₁₀ of a rate in s⁻¹, as ν exp(−E/kT) with that functional's energy. ν is 1.7 THz, the frequency in a sine-shaped well of the limiting hop's r²SCAN height, length and mass. That leaves out the entropy and the number of equivalent hops, which can add two or more decades, and an error of 0.1 eV is 0.75 decades at 400 °C.", "one pair's passages over the highest saddle": {"100 °C": {"r²SCAN": -5.3, "PBEsol": -4.7, "RPBE": -4.5, "optB86b-vdW": -3.4}, "400 °C": {"r²SCAN": 2.5, "PBEsol": 2.9, "RPBE": 2.9, "optB86b-vdW": 3.6}, "800 °C": {"r²SCAN": 6.1, "PBEsol": 6.3, "RPBE": 6.4, "optB86b-vdW": 6.8}}}, "the lowest form, in r²SCAN": {"form": "The guest is on a site of Si, 0.34 Å from its centre. Empty site: Si (4.5 Å from the guest).", "guest's nearest atoms' distances, Å": {"Si": [2.47, 2.48, 2.48, 2.49, 2.6, 2.64], "Ti": [2.58, 2.62, 2.93, 2.93]}, "guest's Bader charge, e": -1.6, "guest's Bader volume, Å³": 19.9, "guest's moment, μB": 0.0, "relaxation volume, Å³": -0.9, "atoms around the guest (x y z from it, Å)": "Si 1.72 0.35 1.74; Si -1.71 0.34 -1.76; Si 1.71 0.34 -1.77; Si -1.73 0.31 1.76; Ti -0.02 -1.69 1.95; Si 1.65 -2.01 -0.02; Ti -0.01 -1.70 -2.00; Si -1.67 -2.05 -0.01; Ti -1.77 2.33 -0.02; Ti 1.78 2.34 -0.02; Si 0.00 2.84 1.76; Si 0.00 2.85 -1.81"}, "the highest saddle, in r²SCAN": {"on a hop in which": "the guest moves 2.38 Å", "guest's nearest atoms' distances, Å": {"Si": [2.56, 2.57, 2.57, 2.58, 2.74, 2.76], "Ti": [2.59, 2.59, 3.28, 3.3]}, "guest's Bader charge, e": -1.22, "guest's Bader volume, Å³": 22.0, "guest's moment, μB": 0.0, "relaxation volume, Å³": -4.2, "atoms around the guest (x y z from it, Å)": "Si -2.37 -0.02 0.95; Si 0.98 -2.27 -0.68; Si 0.94 0.03 -2.40; Si -0.66 2.29 0.99; Ti -0.80 -2.18 1.15; Ti 1.13 2.18 -0.83; Si 2.66 0.01 -0.65; Si -0.63 -0.02 2.69; Ti -2.50 1.99 -0.75; Ti -0.74 -1.98 -2.53"}, "path": {"about": "Energies here are r²SCAN's with the quicker settings, over form A, which is the lowest with the final ones. These hops can be repeated without end, and each round advances the guest by 1.76 Å along [1 0 0] on average.", "forms": {"A": {"energy, eV": 0.0, "form": "The guest is on a site of Si, 0.34 Å from its centre. Empty site: Si (4.5 Å from the guest)."}, "B": {"energy, eV": 0.44, "form": "The guest is on a site of Si, 0.3 Å from its centre. Empty site: Si (3.5 Å from the guest)."}, "C": {"energy, eV": 0.63, "form": "The guest is on a site of Si, 0.23 Å from its centre. Empty or shared sites: Si (2.4 Å from the guest), Si (3.3 Å from the guest). An atom of Si (2.6 Å from the guest) lies off the sites, 2.49 Å from an atom of Ti."}}, "hops": [{"from": "B", "to": "C", "in which": "an atom of Si moves 2.41 Å", "top, eV": 1.14}, {"from": "C", "to": "C", "in which": "the guest moves 2.38 Å", "top, eV": 1.26}, {"from": "C", "to": "B", "in which": "an atom of Si moves 2.41 Å", "top, eV": 1.14}]}, "run_times": ["r²SCAN relaxation of the perfect supercell, in our DFT code (120 atoms): 64 s on 16 vCPUs (AMD EPYC).", "r²SCAN single points at the full cutoff, on the fine mesh with a search for lower electronic states, and on the coarse mesh, in our DFT code, 9 runs (119 to 120 atoms): 33 to 46 s each on one H100.", "single points in PBEsol, RPBE, optB86b-vdW, in our DFT code, 4 runs (119 to 120 atoms): 10 to 32 s each on one H100.", "relaxations of a reference crystal or molecule in each functional, in our DFT code, 8 runs (1 to 8 atoms): 8 to 103 s each on 8 vCPUs (AMD EPYC, AMD EPYC 9755).", "a search for forms and paths with the learned potential PET-OMat-S 1.0, which only proposes structures (119 atoms): 546 s on 8 vCPUs (AMD EPYC).", "a stretch of the search for the lowest path, which is many r²SCAN relaxations and elastic bands, in our DFT code (119 atoms): 206 s on one H100.", "a search for single sites' forms with the learned potential PET-OMat-S 1.0, which only proposes structures, 2 runs (119 to 120 atoms): 83 to 196 s each on 4 vCPUs (Intel Xeon).", "r²SCAN relaxations of one site, in our DFT code, 2 runs (119 to 120 atoms): 323 to 476 s each on 8 vCPUs (AMD EPYC, AMD EPYC 9755)."]}